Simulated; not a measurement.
{"formula": "Ca3Hg2In", "space_group": "P4/mmm", "property": "plasma frequency and Fermi velocity", "method": {"name": "r²SCAN", "program": "The DFT code and BoltzTraP2 26.3.1", "known_error": "In our tests on 28 metals, its plasma frequencies missed the measured ones by 13% in the median and were mostly too high, most of all in the magnets Fe and FeSn, at 1.7 and 2.6 times the measured."}, "notes": ["BoltzTraP2 interpolated the bands from 767 irreducible k-points. The sums over the Fermi surface are at 300 K, without spin–orbit coupling. The plasma frequency is Drude's, unscreened. All electrons are taken to have one mean free path λ, which isn't calculated. Correlations that make electrons heavier are left out."], "values": {"plasma_frequency_eV": 5.85, "rms_fermi_velocity_1e5_m_per_s": 8.77, "resistivity_times_mean_free_path_1e-16_ohm_m2": 13.2, "lowest_plasma_frequency_eV": 5.21, "highest_plasma_frequency_eV": 6.15, "resistivity_times_mean_free_path_along_best_axis_1e-16_ohm_m2": 11.9, "resistivity_times_mean_free_path_along_worst_axis_1e-16_ohm_m2": 16.8}, "structure": {"cell": {"a": 3.773, "c": 11.429}, "sites": [["Ca", "1a", 0, 0, 0], ["Ca", "2g", 0, 0, 0.3242], ["Hg", "2h", 0.5, 0.5, 0.1661], ["In", "1d", 0.5, 0.5, 0.5]], "relaxed_in": "r²SCAN", "starting_structure": "a calculated one from the Open Quantum Materials Database"}, "ground_state": {"method": "r²SCAN", "program": "dft", "energy_above_hull_meV_per_atom": 0, "magnetic_order": "none"}, "notes_on_the_results": {"notes": ["The plasma frequency is 6.15 eV in the ab plane and 5.21 along c, with a root mean square of 5.85. On their own k-mesh, these sums have 0.46 states per eV and atom at the Fermi level.", "The resistivity times λ is 11.9 × 10⁻¹⁶ Ω m² in the ab plane and 16.8 along c, with a harmonic mean of 13.2."]}, "run_times": {"this_property": ["r²SCAN single point with band energies, 2 runs (6 atoms, 288 k-points): 17 s (bands at 56 k-points) and 24 s (bands at 126 k-points) on 4 vCPUs (Intel Xeon).", "r²SCAN single point with band energies, 5 runs (6 atoms, 288 k-points): from 7 s to 19 s (both of those: bands at 320 k-points) on 16 vCPUs, summing to 60 s.", "BoltzTraP2, band interpolation and Boltzmann transport, 4 runs (6 atoms, 6 bands): from 12 s (126 irreducible k-points) to 17 s (56 irreducible k-points) on 4 vCPUs (AMD EPYC), summing to 58 s.", "Together these used 23 vCPU-minutes."]}}